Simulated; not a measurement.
{"formula": "La2AlRhO6", "space_group": "Fm-3m", "property": "phonon spectrum", "method": {"name": "harmonic phonons by finite displacements in r²SCAN", "program": "Our DFT code for the forces and phonopy 4.13 for the interpolation, with our own scripts for the force constants and sums", "known_error": "In our tests of r²SCAN, 11 of 136 crystals with a measured structure had an imaginary mode, and in 7 crystals whose lowest mode was at 20i to 73i cm⁻¹, VASP's lay within 9 cm⁻¹ of it."}, "notes": ["The force constants are from frozen waves at 6 distinct wavevectors, on a superlattice that is at least 15 Å across.", "The LO–TO splitting is from Born charges and ε∞ found by perturbation theory in our DFT code with r²SCAN.", "The zone's boundary is listed only where a wave doubles the cell.", "The dispersion's lines are in the reciprocal axes of the conventional cell, and run from Γ up to the wave that doubles the primitive cell. A point with * is interpolated, which is least sure for the lowest branches, and can make a real mode imaginary. At ζ = 0 the longitudinal modes have their shift for that direction.", "A negative frequency is an imaginary one.", "The remaining notes are on the crystal's structure and ground state.", "In our tests on compounds of Rh, Ir, Pd, Pt or Au with oxygen or a halogen, the gap in r²SCAN was typically 30 to 50% narrower than HSE06's, which may itself be too wide."], "caution": "Some of these results are doubtful; see the notes after them.", "structure": {"cell": {"a": 7.728}, "sites": [["La", "8c", 0.25, 0.25, 0.25], ["Al", "4a", 0, 0, 0], ["Rh", "4b", 0.5, 0.5, 0.5], ["O", "24e", 0.2415, 0, 0]], "relaxed_in": "r²SCAN", "starting_structure": "a calculated one from the Alexandria database"}, "values": {"has_imaginary_modes": true, "most_imaginary_frequency_cm-1": -212, "most_imaginary_at": "Γ", "highest_frequency_cm-1": 825, "optical_frequencies_at_gamma_cm-1": [-212, -212, -212, 91, 91, 91, 101, 101, 101, 226, 226, 226, 318, 318, 318, 365, 365, 365, 442, 442, 442, 676, 676, 682, 682, 682, 825], "frequencies_at_zone_boundary_cm-1": {"X": [-177, 63, 63, 63, 101, 101, 116, 116, 164, 164, 196, 246, 246, 249, 274, 301, 301, 311, 316, 316, 430, 450, 450, 487, 674, 677, 677, 678, 730, 817], "L": [42, 75, 75, 79, 79, 93, 93, 104, 113, 128, 152, 152, 258, 261, 261, 263, 263, 311, 358, 358, 428, 428, 428, 497, 595, 595, 742, 742, 798, 813]}, "dispersion_cm-1": {"(ζ, 0, 0)": {"ζ = 0": [-212, -212, -212, 0, 0, 0, 91, 91, 101, 101, 101, 203, 226, 226, 226, 318, 318, 365, 365, 365, 374, 442, 442, 497, 676, 676, 682, 682, 773, 825], "ζ = 1/2": [-195, -102, -102, 58, 58, 86, 88, 88, 123, 123, 142, 215, 215, 243, 252, 311, 311, 330, 352, 352, 400, 446, 446, 479, 660, 677, 680, 680, 780, 820], "ζ = 1": [-177, 63, 63, 63, 101, 101, 116, 116, 164, 164, 196, 246, 246, 249, 274, 301, 301, 311, 316, 316, 430, 450, 450, 487, 674, 677, 677, 678, 730, 817]}, "(ζ, ζ, 0)": {"ζ = 0": [-212, -212, -212, 0, 0, 0, 91, 91, 101, 101, 101, 203, 226, 226, 226, 318, 318, 365, 365, 365, 374, 442, 442, 497, 676, 676, 682, 682, 773, 825], "ζ = 1/2": [-112, -61, 63, 67, 86, 89, 90, 121, 138, 141, 143, 207, 219, 235, 280, 283, 295, 302, 352, 385, 386, 428, 462, 483, 595, 668, 678, 742, 788, 815], "ζ = 1": [-177, 63, 63, 63, 101, 101, 116, 116, 164, 164, 196, 246, 246, 249, 274, 301, 301, 311, 316, 316, 430, 450, 450, 487, 674, 677, 677, 678, 730, 817]}, "(ζ, ζ, ζ)": {"ζ = 0": [-212, -212, -212, 0, 0, 0, 91, 91, 101, 101, 101, 203, 226, 226, 226, 318, 318, 365, 365, 365, 374, 442, 442, 497, 676, 676, 682, 682, 773, 825], "ζ = 1/4*": [-171, -149, -149, 62, 62, 94, 94, 99, 114, 119, 119, 196, 212, 243, 243, 301, 301, 348, 362, 362, 405, 434, 434, 495, 628, 628, 720, 720, 780, 822], "ζ = 1/2": [42, 75, 75, 79, 79, 93, 93, 104, 113, 128, 152, 152, 258, 261, 261, 263, 263, 311, 358, 358, 428, 428, 428, 497, 595, 595, 742, 742, 798, 813]}}, "density_of_states": {"bin_width_cm-1": 50, "percent_of_modes": [1, 16, 9, 7, 8, 9, 7, 6, 6, 6, 0, 0, 4, 4, 5, 3, 3], "percent_imaginary": 5.6}, "mean_frequency_cm-1": null, "zero_point_energy_meV_per_atom": null, "vibrational_entropy_J_per_K_mol_atoms": null, "isochoric_heat_capacity_J_per_K_mol_atoms": null}, "ground_state": {"method": "r²SCAN", "program": "our DFT code", "energy_above_hull_meV_per_atom": 66, "magnetic_order": "none"}, "notes_on_the_results": {"notes": ["There are imaginary modes at 5 of the 6 wavevectors that were calculated. The lowest calculated mode is 212i cm⁻¹ at Γ. It has 100% of its kinetic energy on O. O moves furthest. So the crystal would distort at 0 K, unless zero-point motion prevents it. Heat can make such a structure stable, which harmonic phonons can't show.", "The optical frequencies at Γ are without the shift of the longitudinal modes, which takes none above the highest.", "The sums over the modes don't count as values, since they need every mode to be real. With every imaginary mode, which is 5.6% of all, taken as a real one of the same size, the sums over the zone give a mean frequency of 326 cm⁻¹, a zero-point energy of 60.7 meV per atom, and at 298 K an entropy of 24.0 and a heat capacity of 19.6 J/(K·mol of atoms). The lowest gap in the spectrum runs from 497 to 595 cm⁻¹."]}, "run_times": {"this_property": ["Our DFT code, r²SCAN single point, 5 runs (10 atoms, 256 k-points): 12 to 57 s each on 4 vCPUs (Intel Xeon), summing to 3.9 min.", "Our DFT code, r²SCAN single point, 20 runs: from 22 s (20 atoms, 128 k-points) to 93 s (40 atoms, 64 k-points) on 16 vCPUs (Intel Xeon), summing to 15 min.", "Our DFT code, r²SCAN DFPT permittivity and Born charges with their ground state (10 atoms, 5×5×5 k-mesh, further k-points of its own for the field's response): 43 s on 4 vCPUs (Intel Xeon).", "phonopy, phonon spectrum and thermal properties from given force constants (10 atoms): 3 s on 4 vCPUs (Intel Xeon).", "phonopy, phonon density of states from given force constants (10 atoms): 3 s on 4 vCPUs (Intel Xeon).", "phonopy, phonon dispersion from given force constants (10 atoms): 2 s on 4 vCPUs (Intel Xeon).", "Together these used 4.3 vCPU-hours."]}}